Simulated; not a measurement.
{"formula": "TiVPt2", "space_group": "P4/mmm", "property": "magnetic ground state among collinear orders", "method": {"name": "r²SCAN", "program": "dft", "known_error": "On metals of V to Ni other than oxides and halides in our tests, it told rightly whether a magnet has a net moment or is an antiferromagnet in 82 of 96, made strong magnets' net moments 14% too large on average, and gave moments to 13 of 22 that have no magnetic order. Its competing phases and elements may have used any of our builds. Put on one zero, their energies agreed within 0.13 meV per atom in nine of ten, but about one magnetic run in fifty ended in another state."}, "notes": ["The moments are spins alone, and a site's is that within a sphere whose radius is about 0.4 of its atom's shortest bond.", "The values with spin–orbit coupling rest on a further run, with no atom moved and the spins started along c. All the others leave it out.", "The polarisation is averaged over about 0.1 eV.", "Moments that are too large can reverse the polarisation's sign, as they do in iron.", "In our tests r²SCAN made most magnetic metals' net moments too large, a few by over half. A weak moment can be several times too large, and even a large one may not be real."], "caution": "Some of these results are doubtful; see the notes after them.", "values": {"magnetic_order": "ferrimagnetic", "kind_of_order_is_decided_in_this_method": true, "net_moment_μB_per_formula_unit": 0.7, "magnetisation_T": 0.14, "site_moments_μB": {"Ti": [0.69, 0.57], "V": [0.96, -1.04]}, "spin_polarisation_at_fermi_level_percent": 4, "with_spin_orbit": {"sizes_of_spin_moments_μB": {"Ti": {"from": 0.57, "to": 0.68}, "V": {"from": 0.94, "to": 1.06}}, "net_spin_moment_μB_per_formula_unit": 0.66}, "without_it_on_the_same_k_points": {"sizes_of_spin_moments_μB": {"Ti": {"from": 0.56, "to": 0.68}, "V": {"from": 0.95, "to": 1.07}}, "net_spin_moment_μB_per_formula_unit": 0.65}, "list_of_orders": [{"order": "the ground state's order (spins opposed in none of the Ti–Ti pairs at 2.74 Å and all of the V–V pairs at 2.74 Å)", "energy_meV_per_magnetic_atom": -20}, {"order": "spins opposed in 3/4 of the Ti–Ti pairs at 2.74 Å and 3/4 of the V–V pairs at 2.74 Å (0.3 μB on Ti)", "energy_meV_per_magnetic_atom": -5.2}, {"order": "parallel spins (0.1 μB on V)", "energy_meV_per_magnetic_atom": 0}]}, "structure": {"cell": {"a": 2.757, "c": 7.763}, "sites": [["Ti", "1a", 0, 0, 0], ["V", "1b", 0, 0, 0.5], ["Pt", "2h", 0.5, 0.5, 0.2553]], "relaxed_in": "r²SCAN", "starting_structure": "a calculated one from the Alexandria database"}, "ground_state": {"method": "r²SCAN", "program": "dft", "energy_above_hull_meV_per_atom": 46}, "notes_on_the_results": {"notes": ["By their coarse meshes of k-points, the list's energies can be several meV off.", "Spins are opposed in all of the V–V pairs at 2.76 Å and in half of the Ti–V pairs at 3.88 Å.", "This is the lowest state found from 11 collinear starts. The list's distances and energies, per Ti or V atom, are from rougher runs with fewer k-points, on the structure relaxed from parallel spins. With the two compared states relaxed and with the full k-points, this state lies 22 meV per Ti or V atom below parallel spins. The list leaves out further states."]}}